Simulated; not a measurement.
{"formula": "Na3Au(S2O3)2·2H2O", "space_group": "P2_1/c", "property": "electric field gradients and quadrupole couplings", "method": {"name": "r²SCAN", "program": "dft", "known_error": "These runs use's own PAW data, which differ from the ground state's."}, "notes": ["The gradients are for atoms at rest. Vzz is the tensor's principal value of largest size. A coupling is the size of eQVzz/h, for the isotope's tabulated quadrupole moment Q (Stone, IAEA, INDC(NDS)-0833, 2021). A site's number counts its element's sites in the structure's order.", "Spin–orbit coupling is left out, which can move the gradients at and beside Au. In our tests it moved some heavy elements' by next to nothing, and Bi's in Bi₂Se₃ by over half.", "Our tests had no ²H. Where water or a CH₃, NH₃ or NH₄ group turns, a measured coupling is an average, and can be far smaller.", "The remaining notes are on the crystal's structure and ground state.", "In our tests on compounds of Rh, Ir, Pd, Pt or Au with oxygen or a halogen, the gap in r²SCAN was typically 30 to 50% narrower than HSE06's, which may itself be too wide.", "With spin–orbit coupling a gap in r²SCAN is usually too narrow, so it needn't be nearer the real one than the gap without."], "caution": "Some of these results are doubtful; see the notes after them.", "values": {"sites": {"Na1": {"Vzz_1e21_V_per_m2": 0.52, "asymmetry": 0.9, "isotope": "23Na", "quadrupole_coupling_size_MHz": 1.3, "highest_NQR_line_MHz": 0.736}, "Na2": {"Vzz_1e21_V_per_m2": -0.63, "asymmetry": 0.84, "isotope": "23Na", "quadrupole_coupling_size_MHz": 1.57, "highest_NQR_line_MHz": 0.875}, "Na3": {"Vzz_1e21_V_per_m2": -0.92, "asymmetry": 0.26, "isotope": "23Na", "quadrupole_coupling_size_MHz": 2.3, "highest_NQR_line_MHz": 1.16}, "Au": {"Vzz_1e21_V_per_m2": -55.5, "asymmetry": 0.18, "Vzz_axis": "towards a neighbouring S", "isotope": "197Au", "quadrupole_coupling_size_MHz": 734, "highest_NQR_line_MHz": 369}, "H1": {"Vzz_1e21_V_per_m2": 3.82, "asymmetry": 0.11, "isotope": "2H", "quadrupole_coupling_size_MHz": 0.264, "highest_NQR_line_MHz": 0.205}, "H2": {"Vzz_1e21_V_per_m2": 3.98, "asymmetry": 0.1, "isotope": "2H", "quadrupole_coupling_size_MHz": 0.275, "highest_NQR_line_MHz": 0.213}, "H3": {"Vzz_1e21_V_per_m2": 3.49, "asymmetry": 0.12, "isotope": "2H", "quadrupole_coupling_size_MHz": 0.241, "highest_NQR_line_MHz": 0.189}, "H4": {"Vzz_1e21_V_per_m2": 3.35, "asymmetry": 0.14, "isotope": "2H", "quadrupole_coupling_size_MHz": 0.231, "highest_NQR_line_MHz": 0.182}, "S1": {"Vzz_1e21_V_per_m2": 22.6, "asymmetry": 0.7, "isotope": "33S", "quadrupole_coupling_size_MHz": 37.9, "highest_NQR_line_MHz": 20.5}, "S2": {"Vzz_1e21_V_per_m2": -0.49, "asymmetry": 0.7, "isotope": "33S", "quadrupole_coupling_size_MHz": 0.822, "highest_NQR_line_MHz": 0.443}, "S3": {"Vzz_1e21_V_per_m2": -0.49, "asymmetry": 0.79, "isotope": "33S", "quadrupole_coupling_size_MHz": 0.828, "highest_NQR_line_MHz": 0.455}, "S4": {"Vzz_1e21_V_per_m2": 22.6, "asymmetry": 0.64, "isotope": "33S", "quadrupole_coupling_size_MHz": 37.9, "highest_NQR_line_MHz": 20.2}, "O1": {"Vzz_1e21_V_per_m2": -13.9, "asymmetry": 0.84, "isotope": "17O", "quadrupole_coupling_size_MHz": 8.61, "highest_NQR_line_MHz": 2.34}, "O2": {"Vzz_1e21_V_per_m2": 12.8, "asymmetry": 0.18, "isotope": "17O", "quadrupole_coupling_size_MHz": 7.9, "highest_NQR_line_MHz": 2.35}, "O3": {"Vzz_1e21_V_per_m2": 12.6, "asymmetry": 0.17, "isotope": "17O", "quadrupole_coupling_size_MHz": 7.82, "highest_NQR_line_MHz": 2.33}, "O4": {"Vzz_1e21_V_per_m2": -13.4, "asymmetry": 0.89, "isotope": "17O", "quadrupole_coupling_size_MHz": 8.29, "highest_NQR_line_MHz": 2.23}, "O5": {"Vzz_1e21_V_per_m2": 12.8, "asymmetry": 0.08, "isotope": "17O", "quadrupole_coupling_size_MHz": 7.92, "highest_NQR_line_MHz": 2.37}, "O6": {"Vzz_1e21_V_per_m2": 12.7, "asymmetry": 0.09, "isotope": "17O", "quadrupole_coupling_size_MHz": 7.84, "highest_NQR_line_MHz": 2.35}, "O7": {"Vzz_1e21_V_per_m2": 12.7, "asymmetry": 0.12, "isotope": "17O", "quadrupole_coupling_size_MHz": 7.84, "highest_NQR_line_MHz": 2.34}, "O8": {"Vzz_1e21_V_per_m2": 12.8, "asymmetry": 0.13, "isotope": "17O", "quadrupole_coupling_size_MHz": 7.93, "highest_NQR_line_MHz": 2.37}}}, "structure": {"cell": {"a": 5.43, "b": 11.355, "c": 18.143, "beta": 97.93}, "sites": [["Na", "4e", 0.1495, 0.1748, 0.2829], ["Na", "4e", 0.1832, 0.5891, 0.8752], ["Na", "4e", 0.2567, 0.6045, 0.0886], ["Au", "4e", 0.3512, 0.066, 0.9281], ["H", "4e", 0.0229, 0.1923, 0.1277], ["H", "4e", 0.123, 0.6724, 0.6297], ["H", "4e", 0.2211, 0.6691, 0.341], ["H", "4e", 0.3168, 0.7038, 0.6975], ["S", "4e", 0.1457, 0.1732, 0.0067], ["S", "4e", 0.2797, 0.1569, 0.4992], ["S", "4e", 0.3766, 0.0345, 0.741], ["S", "4e", 0.4691, 0.0393, 0.158], ["O", "4e", 0.0748, 0.7202, 0.3349], ["O", "4e", 0.1159, -0.0003, 0.7213], ["O", "4e", 0.1557, 0.0915, 0.5533], ["O", "4e", 0.1785, 0.7362, 0.6633], ["O", "4e", 0.2017, 0.1152, 0.4225], ["O", "4e", 0.4056, 0.163, 0.7462], ["O", "4e", 0.4485, 0.6539, 0.983], ["O", "4e", 0.4677, 0.0177, 0.3113]], "relaxed_in": "r²SCAN", "starting_structure": "a calculated one from the Materials Project"}, "ground_state": {"method": "r²SCAN", "program": "dft", "energy_above_hull_meV_per_atom": 49, "magnetic_order": "none"}, "notes_on_the_results": {"notes": ["By Löwdin's projections in the DFT code, Au's d orbitals hold 9.67 electrons, and dxy + dx²−y² − (dxz + dyz)/2 − dz² is +0.26, with z along the axis of Vzz. These counts move charge from anions to cations, so they compare only between sites with like neighbours, and to about 0.03 electron. A positive imbalance makes Vzz more positive, but uneven p orbitals, which aren't counted, often outweigh it.", "The gradient at Au is less sure than the known error says. Those of linear gold(I) were 11 to 38% too small, and those of square-planar gold(III) up to 1.9 mm/s off, most of all where the measured one is near zero.", "Where the asymmetry is near 1, Vzz's sign and axis say little.", "The remaining notes are on the crystal's structure and ground state.", "The ground state's band edges weren't searched for again with spin–orbit coupling, so its gap with that may be too wide."]}, "run_times": {"this_property": ["r²SCAN single point with electric field gradients (80 atoms, 42 k-points): 95 s on 4 vCPUs (Intel Xeon).", "r²SCAN single point (80 atoms, 42 k-points): 51 s on 16 vCPUs (AMD EPYC).", "Together these used 20 vCPU-minutes."]}}